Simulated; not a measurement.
{"series": "The ions of VO(OMe)ₙ, in the gas", "what_changes": "the number of OMe ligands, n", "about": "These values are gathered from the members' own records, and the series may have further members that aren't given here. A pair of members is compared in the methods that have both. The methods disagree on it if two put it in opposite orders, each by more than any stated margin, and it's otherwise too close to tell if one is within that margin. Signs are counted likewise. A percentage is null where the mean size is within the margin. Agreement between methods doesn't show that they're right.", "quantities": [{"quantity": "the vertical ionisation energy, in eV", "methods_and_checks": ["Single points in PySCF, in a triple-zeta basis with diffuse functions (quadruple zeta for CCSD(T)), on ωB97X-D3(BJ) structures, with a shared spin–orbit shift and, unless the value is vertical, zero-point energy. A member may never have been made. The check that follows covers only the members that are marked as within it. On 24 measured vertical ionisation energies of transition metals' compounds (d⁰ and d¹⁰ halides and oxides, metallocenes and two carbonyls), ωB97M-V is off by a mean of 0.22 eV (2.3%), which passes the limit of 5% that was set beforehand, as do its trends."], "members": [{"member": "VO", "note": "In the reference determinant of B2GP-PLYP-D3(BJ), VO⁺ at the neutral's structure is a mixture of spins (⟨S²⟩ is 2.20, against 2.00 for a pure triplet), which makes B2GP-PLYP-D3(BJ) less sure.", "ωB97M-V": 7.25, "PBE0-D3(BJ)": 7.5, "r²SCAN-D4": 7.61, "B2GP-PLYP-D3(BJ)": 7.26, "CCSD(T)": 7.27}, {"member": "VO(OMe)", "note": "ωB97M-V is 0.36 eV from CCSD(T) for this value, so the main value is unsure. In the reference determinant of B2GP-PLYP-D3(BJ), VO(OMe)⁺ at the neutral's structure is a mixture of spins (⟨S²⟩ is 1.01, against 0.75 for a pure doublet), which makes B2GP-PLYP-D3(BJ) less sure.", "ωB97M-V": 8.57, "PBE0-D3(BJ)": 8.46, "r²SCAN-D4": 8.02, "B2GP-PLYP-D3(BJ)": 8.29, "CCSD(T)": 8.21}, {"member": "VO(OMe)2", "note": "ωB97M-V is 0.50 eV from CCSD(T) for this value, so the main value is unsure. CCSD(T) is unsure, since its triples move it by 0.93 eV for this value.", "ωB97M-V": 8.61, "PBE0-D3(BJ)": 8.42, "r²SCAN-D4": 7.99, "B2GP-PLYP-D3(BJ)": 7.54, "CCSD(T)": 8.11}, {"member": "VO(OMe)3", "note": "In the reference determinant of B2GP-PLYP-D3(BJ), VO(OMe)3⁺ at the neutral's structure is a mixture of spins (⟨S²⟩ is 1.07, against 0.75 for a pure doublet), which makes B2GP-PLYP-D3(BJ) less sure.", "ωB97M-V": 10.0, "PBE0-D3(BJ)": 9.56, "r²SCAN-D4": 9.22, "B2GP-PLYP-D3(BJ)": 10.07}], "agreement": {"margin": 0.05, "all methods": {"on_each_member's_sign": {"agree": 4, "disagree": 0}, "on_each_pair's_order": {"agree": 5, "disagree": 0, "too_close_to_tell": 1}}, "PBE0-D3(BJ) against ωB97M-V": {"on_each_member's_sign": {"agree": 4, "disagree": 0}, "on_each_pair's_order": {"agree": 5, "disagree": 0, "too_close_to_tell": 1}, "mean_difference": -0.122, "mean_absolute_difference_as_percent_of_the_mean_size": 2.9, "mean_absolute_difference_in_changes_between_members_as_percent_of_their_mean_size": 25.9}, "r²SCAN-D4 against ωB97M-V": {"on_each_member's_sign": {"agree": 4, "disagree": 0}, "on_each_pair's_order": {"agree": 5, "disagree": 0, "too_close_to_tell": 1}, "mean_difference": -0.397, "mean_absolute_difference_as_percent_of_the_mean_size": 6.7, "mean_absolute_difference_in_changes_between_members_as_percent_of_their_mean_size": 42.1}, "B2GP-PLYP-D3(BJ) against ωB97M-V": {"on_each_member's_sign": {"agree": 4, "disagree": 0}, "on_each_pair's_order": {"agree": 5, "disagree": 0, "too_close_to_tell": 1}, "mean_difference": -0.318, "mean_absolute_difference_as_percent_of_the_mean_size": 4.2, "mean_absolute_difference_in_changes_between_members_as_percent_of_their_mean_size": 44.8}, "CCSD(T) against ωB97M-V": {"on_each_member's_sign": {"agree": 3, "disagree": 0}, "on_each_pair's_order": {"agree": 2, "disagree": 0, "too_close_to_tell": 1}, "mean_difference": -0.28, "mean_absolute_difference_as_percent_of_the_mean_size": 3.6, "mean_absolute_difference_in_changes_between_members_as_percent_of_their_mean_size": 38.2}}}, {"quantity": "the adiabatic ionisation energy, in eV", "methods_and_checks": ["Single points in PySCF, in a triple-zeta basis with diffuse functions (quadruple zeta for CCSD(T)), on ωB97X-D3(BJ) structures, with a shared spin–orbit shift and, unless the value is vertical, zero-point energy. A member may never have been made. Each ion has the lowest form that any start reached. Other isomers weren't searched for, and may lie lower. The check that follows covers only the members that are marked as within it. On 23 measured adiabatic ionisation energies of transition metals' compounds (small oxides, carbonyls, Cp compounds and three monofluorides), ωB97M-V is off by a mean of 0.22 eV (2.9%), which passes the limit of 5% that was set beforehand, as do its trends."], "members": [{"member": "VO", "note": "It's within the check.", "ωB97M-V": 7.2, "PBE0-D3(BJ)": 7.46, "r²SCAN-D4": 7.6, "B2GP-PLYP-D3(BJ)": 7.22, "CCSD(T)": 7.28}, {"member": "VO(OMe)", "note": "ωB97M-V is 0.36 eV from CCSD(T) for this value, so the main value is unsure.", "ωB97M-V": 7.81, "PBE0-D3(BJ)": 7.73, "r²SCAN-D4": 7.29, "B2GP-PLYP-D3(BJ)": 7.35, "CCSD(T)": 7.46}, {"member": "VO(OMe)2", "note": "ωB97M-V is 0.40 eV from CCSD(T) for this value, so the main value is unsure. CCSD(T) is unsure, since its triples move it by 0.72 eV for this value.", "ωB97M-V": 8.27, "PBE0-D3(BJ)": 8.12, "r²SCAN-D4": 7.77, "B2GP-PLYP-D3(BJ)": 7.44, "CCSD(T)": 7.87}, {"member": "VO(OMe)3", "ωB97M-V": 9.51, "PBE0-D3(BJ)": 9.35, "r²SCAN-D4": 9.21, "B2GP-PLYP-D3(BJ)": 9.43}], "agreement": {"margin": 0.05, "all methods": {"on_each_member's_sign": {"agree": 4, "disagree": 0}, "on_each_pair's_order": {"agree": 5, "disagree": 1}}, "PBE0-D3(BJ) against ωB97M-V": {"on_each_member's_sign": {"agree": 4, "disagree": 0}, "on_each_pair's_order": {"agree": 6, "disagree": 0}, "mean_difference": -0.0325, "mean_absolute_difference_as_percent_of_the_mean_size": 2.0, "mean_absolute_difference_in_changes_between_members_as_percent_of_their_mean_size": 18.0}, "r²SCAN-D4 against ωB97M-V": {"on_each_member's_sign": {"agree": 4, "disagree": 0}, "on_each_pair's_order": {"agree": 5, "disagree": 1}, "mean_difference": -0.23, "mean_absolute_difference_as_percent_of_the_mean_size": 5.2, "mean_absolute_difference_in_changes_between_members_as_percent_of_their_mean_size": 40.1}, "B2GP-PLYP-D3(BJ) against ωB97M-V": {"on_each_member's_sign": {"agree": 4, "disagree": 0}, "on_each_pair's_order": {"agree": 6, "disagree": 0}, "mean_difference": -0.337, "mean_absolute_difference_as_percent_of_the_mean_size": 4.2, "mean_absolute_difference_in_changes_between_members_as_percent_of_their_mean_size": 39.6}, "CCSD(T) against ωB97M-V": {"on_each_member's_sign": {"agree": 3, "disagree": 0}, "on_each_pair's_order": {"agree": 3, "disagree": 0}, "mean_difference": -0.223, "mean_absolute_difference_as_percent_of_the_mean_size": 3.6, "mean_absolute_difference_in_changes_between_members_as_percent_of_their_mean_size": 44.9}}}, {"quantity": "the adiabatic electron affinity, in eV", "methods_and_checks": ["Single points in PySCF, in a triple-zeta basis with diffuse functions (quadruple zeta for CCSD(T)), on ωB97X-D3(BJ) structures, with a shared spin–orbit shift and, unless the value is vertical, zero-point energy. A member may never have been made. Each ion has the lowest form that any start reached. Other isomers weren't searched for, and may lie lower. The check that follows covers only the members that are marked as within it. On 36 measured adiabatic electron affinities of transition metals' compounds (mostly oxides and carbonyls, with only two halides), ωB97M-V is off by a mean of 0.20 eV (9.8%), which passes the limit of 12% that was set beforehand, as do its trends."], "members": [{"member": "VO", "note": "It's within the check. In the reference determinant of CCSD(T), VO⁻ is a mixture of spins (⟨S²⟩ is 2.18, against 2.00 for a pure triplet), which makes CCSD(T) and B2GP-PLYP-D3(BJ) less sure.", "ωB97M-V": 1.14, "PBE0-D3(BJ)": 0.93, "r²SCAN-D4": 0.85, "B2GP-PLYP-D3(BJ)": 0.96, "CCSD(T)": 1.2}, {"member": "VO(OMe)", "ωB97M-V": 1.22, "PBE0-D3(BJ)": 1.36, "r²SCAN-D4": 1.51, "B2GP-PLYP-D3(BJ)": 1.19, "CCSD(T)": 1.33}, {"member": "VO(OMe)2", "ωB97M-V": 1.28, "PBE0-D3(BJ)": 1.19, "r²SCAN-D4": 0.9, "B2GP-PLYP-D3(BJ)": 0.84, "CCSD(T)": 0.97}, {"member": "VO(OMe)3", "ωB97M-V": 1.62, "PBE0-D3(BJ)": 1.4, "r²SCAN-D4": 1.0, "B2GP-PLYP-D3(BJ)": 0.81}], "agreement": {"margin": 0.05, "all methods": {"on_each_member's_sign": {"agree": 4, "disagree": 0}, "on_each_pair's_order": {"agree": 1, "disagree": 4, "too_close_to_tell": 1}}, "PBE0-D3(BJ) against ωB97M-V": {"on_each_member's_sign": {"agree": 4, "disagree": 0}, "on_each_pair's_order": {"agree": 4, "disagree": 1, "too_close_to_tell": 1}, "mean_difference": -0.095, "mean_absolute_difference_as_percent_of_the_mean_size": 12.5, "mean_absolute_difference_in_changes_between_members_as_percent_of_their_mean_size": 80.0}, "r²SCAN-D4 against ωB97M-V": {"on_each_member's_sign": {"agree": 4, "disagree": 0}, "on_each_pair's_order": {"agree": 3, "disagree": 2, "too_close_to_tell": 1}, "mean_difference": -0.25, "mean_absolute_difference_as_percent_of_the_mean_size": 30.0, "mean_absolute_difference_in_changes_between_members_as_percent_of_their_mean_size": 188.0}, "B2GP-PLYP-D3(BJ) against ωB97M-V": {"on_each_member's_sign": {"agree": 4, "disagree": 0}, "on_each_pair's_order": {"agree": 1, "disagree": 4, "too_close_to_tell": 1}, "mean_difference": -0.365, "mean_absolute_difference_as_percent_of_the_mean_size": 27.8, "mean_absolute_difference_in_changes_between_members_as_percent_of_their_mean_size": 173.3}, "CCSD(T) against ωB97M-V": {"on_each_member's_sign": {"agree": 3, "disagree": 0}, "on_each_pair's_order": {"agree": 1, "disagree": 2}, "mean_difference": -0.0467, "mean_absolute_difference_as_percent_of_the_mean_size": 13.2, "mean_absolute_difference_in_changes_between_members_as_percent_of_their_mean_size": 300.0}}}, {"quantity": "the peak of the total cross section for ionisation by electrons, in Å²", "methods_and_checks": ["The binary-encounter-Bethe (BEB) model, on PySCF's Hartree–Fock orbitals with its threshold moved to DFT's ionisation energy, or on G₀W₀'s levels from ωB97X-D3(BJ). Both have core potentials beyond Ne. On 1 measured peak cross section of a transition metal's compound, BEB on Hartree–Fock's levels is off by 0.30 Å² (2.0%), but that is too few to judge."], "members": [{"member": "VO", "BEB on Hartree–Fock's levels": 5.26, "BEB on G₀W₀'s levels": 6.26}, {"member": "VO(OMe)", "BEB on Hartree–Fock's levels": 9.61, "BEB on G₀W₀'s levels": 10.9}, {"member": "VO(OMe)2", "BEB on Hartree–Fock's levels": 12.6, "BEB on G₀W₀'s levels": 14.8}, {"member": "VO(OMe)3", "BEB on Hartree–Fock's levels": 16.5, "BEB on G₀W₀'s levels": 19.6}], "agreement": {"BEB on G₀W₀'s levels against BEB on Hartree–Fock's levels": {"on_each_member's_sign": {"agree": 4, "disagree": 0}, "on_each_pair's_order": {"agree": 6, "disagree": 0}, "mean_difference": 1.9, "mean_absolute_difference_as_percent_of_the_mean_size": 17.3, "mean_absolute_difference_in_changes_between_members_as_percent_of_their_mean_size": 19.6}}}, {"quantity": "the mean static electronic polarisability, in Å³", "methods_and_checks": ["ωB97M-V without its VV10 term, in PySCF, with all electrons in x2c-TZVPPall and diffuse functions. The polarisability is the electronic part alone, from the dipole in small static fields. The check that follows covers only the members that are marked as within it. On 16 measured polarisabilities (of hydrides, halides, three metallocenes and OsO4), ωB97M-V is off by a mean of 0.31 Å³ (3.6%), which passes the limit of 6% that was set beforehand, as do its trends."], "members": [{"member": "VO", "ωB97M-V": 13.0}, {"member": "VO(OMe)", "ωB97M-V": 7.77}, {"member": "VO(OMe)2", "ωB97M-V": 10.9}, {"member": "VO(OMe)3", "ωB97M-V": 13.9}]}]}